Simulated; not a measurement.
{"formula": "Na4MnPu3Se8", "space_group": "R-3m", "property": "relaxed structure and formation energy", "method": {"name": "r²SCAN+rVV10", "program": "dft", "known_error": "On compounds of Pa to Cm in our tests, with or without rVV10, it missed over 50 measured formation enthalpies by 0.07 to 0.08 eV per atom and 147 volumes by 2.2% on average."}, "notes": ["A learned potential took the relaxation's first steps, and DFT finished it. No distortion of lower symmetry was looked for, except any that an order of spins or orbitals brings, so the crystal may be unstable against one.", "The values with spin–orbit coupling rest on a further run, with no atom moved and the spins started along c. All the others leave it out. With Pa to Cm we haven't tested the coupling's effect on the formation energy against measurement, and it can differ much between functionals and between programs.", "The hull is built from a list of measured and predicted phases of these elements, in the same method. Most of those were relaxed by a learned potential and then loosely by DFT, which in a few left the potential's cell as it was.", "In our tests the cohesive energies of 22 transition metals missed by 0.4 eV per atom on average, and a compound carries its elements' errors in proportion.", "In our tests the cohesive energies of Th to Cm missed by up to 1 eV per atom.", "The density takes Pu's mass number as 244.", "The states at the Fermi level are averaged over about 0.1 eV.", "A label such as Na1 counts that element's sites, in the structure's order.", "Our list of phases has no other structure of this formula, so none was compared.", "A partly filled 5f shell has several states in r²SCAN, and a calculation can end in one that is up to 0.1 eV per atom above the lowest, with another gap and another ranking of the magnetic orders.", "The moments on plutonium are the spins alone, without the orbital moment, which opposes the spin and is usually as large or larger. The real moments on plutonium, and their order, may be quite different, or they may vanish. With five 5f electrons plutonium's real moment is about 1 μB at most, and with six it is zero, so a larger spin here doesn't mean a larger real moment.", "Plutonium has no stable isotope, so this crystal is radioactive.", "Without a U, r²SCAN+rVV10 can turn an insulating sulfide or selenide with moments into a metal, as r²SCAN did GaV₄S₈ in our tests, though most such metals had no gap in HSE06 either.", "r²SCAN+rVV10 can give a metal moments that are too large, or that the real one lacks, and can choose the wrong order."], "caution": "Some of these results are doubtful; see the notes after them.", "values": {"formation_energy_eV_per_atom": -1.571, "energy_above_hull_meV_per_atom": 5, "cohesive_energy_eV_per_atom": 4.12, "band_gap_eV": 0.0, "states_at_fermi_level_per_eV_per_atom": 0.55, "unenhanced_sommerfeld_coefficient_mJ_per_K2_per_mol_of_atoms": 1.29, "density_g_per_cm3": 6.24, "volume_Å3_per_atom": 25.14, "magnetic_order": "ferromagnetic", "kind_of_order_is_decided_in_this_method": false, "net_moment_μB_per_formula_unit": 19.0, "formation_energy_with_spin_orbit_eV_per_atom": -1.562, "band_gap_with_spin_orbit_eV": 0.0, "states_at_fermi_level_with_spin_orbit_per_eV_per_atom": 0.56, "dimensions_of_bonding": 3, "is_polar": false, "nearest_neighbours_Å": {"Mn–Se": 2.78, "Pu–Se": 2.87, "Na–Se": 2.97}, "neighbours": {"Na1": "6 Se at 3.08 Å [NaSe₆ octahedron]", "Na2": "6 Se (2 at 2.97 and 4 at 2.99 Å) [NaSe₆ octahedron, angles 84 to 96°]", "Mn": "6 Se at 2.78 Å [MnSe₆ octahedron]", "Pu": "6 Se (4 at 2.87 and 2 at 2.89 Å) [PuSe₆ octahedron, angles 85 to 95°]", "Se1": "3 Pu at 2.89 Å and 3 Na at 2.97 Å", "Se2": "1 Mn at 2.78 Å, 2 Pu at 2.87 Å and 3 Na (2 at 2.99 and 1 at 3.08 Å)"}, "lowest_mixture_of_other_formulas": [{"formula": "NaPuSe2", "space_group": "R-3m", "share_of_atoms": 0.625, "formation_energy_eV_per_atom": -1.763, "structure_is_by_analogy": true}, {"formula": "NaMn2Se3", "space_group": "P-3m1", "share_of_atoms": 0.188, "formation_energy_eV_per_atom": -0.994, "structure_is_by_analogy": true}, {"formula": "Na2PuSe3", "space_group": "C2/m", "share_of_atoms": 0.188, "formation_energy_eV_per_atom": -1.537, "structure_is_from": "Alexandria"}], "energy_above_that_mixture_meV_per_atom": 5}, "structure": {"cell": {"a": 8.254, "c": 20.451}, "sites": [["Na", "3a", 0, 0, 0], ["Na", "9e", 0.5, 0, 0], ["Mn", "3b", 0, 0, 0.5], ["Pu", "9d", 0.5, 0, 0.5], ["Se", "6c", 0, 0, 0.2467], ["Se", "18h", 0.1615, 0.8385, 0.5758]], "relaxed_in": "r²SCAN+rVV10", "before_relaxation": {"source": "a calculated one from the Alexandria database", "space_group": "R-3m", "cell": {"a": 8.267, "c": 20.763}, "sites": [["Na", "3a", 0, 0, 0], ["Na", "9e", 0.5, 0, 0], ["Mn", "3b", 0, 0, 0.5], ["Pu", "9d", 0.5, 0, 0.5], ["Se", "6c", 0, 0, 0.244], ["Se", "18h", 0.1606, 0.8394, 0.5742]]}}, "notes_on_the_results": {"notes": ["Through its 6 Se, Na1 shares edges with 6 Na and 6 Pu, and corners with 6 Mn. Through its 6 Se, Na2 shares edges with 6 Na, 2 Mn and 4 Pu, and corners with 6 Pu. Through its 6 Se, Mn shares edges with 6 Na and 6 Pu, and corners with 6 Na. Through its 6 Se, Pu shares edges with 6 Na, 2 Mn and 4 Pu, and corners with 6 Na.", "The formation energy is relative to bcc Na, antiferromagnetic δ-Mn (lower in r²SCAN+rVV10 than its usual form), distorted δ-Pu (not its usual form, antiferromagnetic in r²SCAN+rVV10, unlike the real metal) and trigonal Se.", "The magnetic order is undecided, since the lowest states are too close to rank with confidence.", "Any gap is under 0.05 eV. Its Fermi level lies less than 0.1 eV below a gap of about 0.4 eV, with 1 hole between them for every 16 atoms. r²SCAN puts the filled 5f levels of plutonium too high and the empty ones too low, which can close a gap, and then makes its magnetic order unreliable."]}, "run_times": {"relaxation_and_ground_state": ["The learned potential PET-OMat, first guess at the structure, which DFT may not use (16 atoms): 11 s on 4 vCPUs (Intel Xeon).", "r²SCAN+rVV10 single point, 2 runs (16 atoms, 3×3×3 k-mesh, spin-polarised): 89 s (light settings) and 4.4 min on 4 vCPUs (Intel Xeon).", "r²SCAN+rVV10 single point, 15 runs (spin-polarised): from 15 s (16 atoms, 3×3×3 k-mesh, light settings) to 14 min (32 atoms, 54 k-points, light settings) on 16 vCPUs, summing to 44 min.", "r²SCAN+rVV10 single point, 2 runs (spin-polarised): 17 min (32 atoms, 256 k-points) and 67 min (64 atoms, 64 k-points, light settings) on 32 vCPUs (Intel Xeon).", "r²SCAN+rVV10 relaxation (16 atoms, 100 k-points, spin-polarised, 6 steps): 5.6 min on 16 vCPUs (Intel Xeon).", "r²SCAN+rVV10 single point with band energies, 2 runs (16 atoms, 8×8×8 k-mesh, spin-polarised): 2.4 min (bands at 65 k-points) and 4.3 min (bands at 3 k-points) on 16 vCPUs.", "r²SCAN+rVV10 single point with density of states (16 atoms, 4×4×4 k-mesh, 8×8×8 k-mesh for the density of states, spin-polarised): 43 s on 16 vCPUs (AMD EPYC).", "r²SCAN+rVV10+SOC single point with density of states (16 atoms, 4×4×4 k-mesh, 8×8×8 k-mesh for the density of states): 16 min on 16 vCPUs (Intel Xeon).", "Together these used 65 vCPU-hours."]}}